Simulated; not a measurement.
{"formula": "Sr3Ag2As4", "space_group": "C2/m", "property": "band gap", "method": {"name": "HSE06, without phonons or spin–orbit coupling", "program": "dft", "known_error": "In our tests HSE06 closed several narrow gaps, of up to 0.3 eV, and an optical one of 0.75 eV. A zero can also be false where the real crystal has a lower symmetry."}, "values": {"band_gap_eV": 0.0}, "structure": {"cell": {"a": 11.601, "b": 4.502, "c": 8.894, "beta": 104.32}, "sites": [["Sr", "2a", 0, 0, 0], ["Sr", "4i", 0.3531, 0, 0.3372], ["Ag", "4i", 0.3678, 0, 0.7229], ["As", "4i", 0.0752, 0, 0.3747], ["As", "4i", 0.2886, 0, 0.9659]], "relaxed_in": "r²SCAN+rVV10", "starting_structure": "a calculated one from the Alexandria database"}, "ground_state": {"method": "r²SCAN+rVV10", "program": "dft", "energy_above_hull_meV_per_atom": 79, "band_gap_eV": 0.0, "magnetic_order": "none"}, "notes_on_the_results": {"notes": ["The valence and conduction bands overlap, by at least 0.32 eV."]}, "run_times": {"this_property": ["HSE06 single point with band energies (9 atoms, 81 k-points, bands at 11 k-points): 31 s on 16 vCPUs (AMD EPYC)."]}}